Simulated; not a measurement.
{"material": "Au(001) on TiSi(001) (FeB structure)", "family": "metal films on silicides and a germanide", "design": {"metal": "Au(001)", "substrate": "TiSi(001)"}, "interface": "Au(001) on TiSi(001) (FeB structure)", "metal_structure": "fcc", "model": "A clean film on a clean face, at 0 K. It is strained to a common cell with at least six of its atoms to a layer, and never to a smaller one or a multiple of that, even where the two lattices match, so it usually meets the face at many different sites. The work of adhesion is the work to part them, or twice the metal's surface energy if that is less. The contact angle follows from it by the Young–Dupré equation.", "method": "r²SCAN+rVV10 with PAW at 450 eV, in the DFT code. The learned potential PET-MAD searched for the face's reconstruction and the film's placing, and DFT relaxed the lowest that it found, with the ceramic's lower half held and the film's outer layers rigid. There is no dipole correction. The metal's surface energy is for the film's own strain, by r²SCAN+rVV10, with its own PAW datasets and a smooth cutoff centred on 420 eV. The crystal was strained in the plane as the film is, and its planes' spacing was relaxed. A slab of eight such planes, with one cell in the plane and so no room to reconstruct, was relaxed, and counted from that crystal. With no strain that method gives 1.38 J/m², against 1.39 at 450 eV in the DFT code. Each material's crystal, the ceramic's surface energy and an insulator's band edges were calculated once beforehand, and aren't among this design's timed runs. The crystals and edges are from the DFT code, and a surface energy whose method isn't given above is from the DFT code.", "check_against_measurements": {"summary": "No measurement of wetting was found for these crystals, so the values are unchecked. On insulating oxides and halides, the same method's changes were 0.73 J/m² off, against 0.84 for predicting none.", "properties": {}}, "caution": "Some of these results are doubtful; see the notes after them.", "work_of_adhesion_J_per_m2": 2.6, "work_to_part_J_per_m2": 2.7, "work_to_part_before_sides_relax_J_per_m2": 3.6, "work_to_part_by_PET_MAD_J_per_m2": 2.23, "given_back_as_sides_relax_J_per_m2": {"film": 0.7, "ceramic": 0.21}, "contact_angle_degrees": 0, "metal_surface_energy_J_per_m2": 1.3, "ceramic_surface_energy_mean_of_both_faces_J_per_m2": 2.23, "first_layer_above_highest_ceramic_atom_angstrom": 1.61, "first_layer_to_nearest_ceramic_atom": {"Au–Ti": {"least_angstrom": 2.67, "mean_angstrom": 2.86, "film_atoms": 15, "film_atoms_near_the_least": 14, "near_means_within_angstrom": 0.35}, "Au–Si": {"least_angstrom": 2.38, "mean_angstrom": 2.7, "film_atoms": 15, "film_atoms_near_the_least": 13, "near_means_within_angstrom": 0.35}}, "in_the_top_angstrom_of_a_cell_of_the_bare_face": "2 Si and 1 Ti", "area_angstrom2": 117.7, "film_principal_strains": [0.0011, -0.0675], "angle_as_laid_between_film_shortest_in_plane_bond_and_face_shortest_repeat_degrees": 28.2, "k_mesh": [4, 2, 1], "crystals": ["TiSi is indexed in Pnma, with a = 6.490 Å, b = 3.627 Å, c = 4.982 Å, as DFT relaxed it. It started from the Materials Project's entry mp-7092, which PET-MAD relaxed first."], "structure_relaxed_by_PET_MAD": {"cell_angstrom": [[-6.49, 0.0, 0.0], [0.0, -18.137, 0.0], [0.0, 0.0, 28.362]], "elements": ["Ti", "Ti", "Ti", "Ti", "Ti", "Si", "Si", "Si", "Si", "Si", "Si", "Si", "Si", "Si", "Si", "Ti", "Ti", "Ti", "Ti", "Ti", "Ti", "Ti", "Ti", "Ti", "Ti", "Si", "Si", "Si", "Si", "Si", "Si", "Si", "Si", "Si", "Si", "Ti", "Ti", "Ti", "Ti", "Ti", "Ti", "Ti", "Ti", "Ti", "Ti", "Si", "Si", "Si", "Si", "Si", "Si", "Si", "Si", "Si", "Si", "Ti", "Ti", "Ti", "Ti", "Ti", "Ti", "Ti", "Ti", "Ti", "Ti", "Si", "Si", "Si", "Si", "Si", "Si", "Si", "Si", "Si", "Si", "Ti", "Ti", "Ti", "Ti", "Ti", "Au", "Au", "Au", "Au", "Au", "Au", "Au", "Au", "Au", "Au", "Au", "Au", "Au", "Au", "Au", "Au", "Au", "Au", "Au", "Au", "Au", "Au", "Au", "Au", "Au", "Au", "Au", "Au", "Au", "Au", "Au", "Au", "Au", "Au", "Au", "Au", "Au", "Au", "Au", "Au", "Au", "Au", "Au", "Au", "Au", "Au", "Au", "Au", "Au", "Au", "Au", "Au", "Au", "Au", "Au", "Au", "Au", "Au", "Au", "Au"], "positions_angstrom": [[-5.133, -13.601, 5.613], [-5.133, -9.974, 5.613], [-5.133, -6.347, 5.613], [-5.133, -2.719, 5.613], [-5.133, -17.229, 5.613], [-3.449, -11.788, 5.5], [-3.449, -8.161, 5.5], [-3.449, -4.533, 5.5], [-3.449, -0.906, 5.5], [-3.449, -15.415, 5.5], [-0.272, -11.788, 6.439], [-0.272, -8.161, 6.439], [-0.272, -4.533, 6.439], [-0.272, -0.906, 6.439], [-0.272, -15.416, 6.439], [-2.139, -13.602, 6.701], [-2.139, -9.974, 6.701], [-2.139, -6.347, 6.701], [-2.139, -2.72, 6.701], [-2.139, -17.229, 6.701], [-4.405, -11.789, 7.97], [-4.405, -8.161, 7.97], [-4.405, -4.534, 7.97], [-4.405, -0.906, 7.97], [-4.405, -15.416, 7.97], [-6.224, -13.602, 8.013], [-6.224, -9.975, 8.013], [-6.224, -6.348, 8.013], [-6.224, -2.72, 8.013], [-6.224, -17.23, 8.013], [-2.959, -13.603, 9.078], [-2.959, -9.975, 9.078], [-2.959, -6.348, 9.078], [-2.959, -2.72, 9.078], [-2.959, -17.23, 9.078], [-1.141, -11.789, 9.159], [-1.141, -8.162, 9.159], [-1.141, -4.534, 9.159], [-1.141, -0.907, 9.159], [-1.141, -15.416, 9.159], [-5.346, -13.609, 10.451], [-5.333, -9.978, 10.44], [-5.334, -6.343, 10.444], [-5.335, -2.734, 10.444], [-5.335, -17.219, 10.443], [-3.527, -11.794, 10.551], [-3.512, -8.161, 10.516], [-3.519, -4.537, 10.551], [-3.518, -0.908, 10.511], [-3.519, -15.412, 10.551], [-0.304, -11.788, 11.558], [-0.284, -8.161, 11.55], [-0.3, -4.539, 11.565], [-0.273, -0.908, 11.55], [-0.315, -15.418, 11.571], [-2.149, -13.6, 11.801], [-2.117, -9.979, 11.728], [-2.115, -6.35, 11.741], [-2.108, -2.725, 11.719], [-2.109, -17.237, 11.712], [-4.338, -11.771, 13.008], [-4.328, -8.151, 12.899], [-4.332, -4.544, 13.012], [-4.34, -0.927, 12.892], [-4.34, -15.421, 12.998], [-6.227, -13.602, 12.914], [-6.193, -9.984, 12.927], [-6.194, -6.339, 12.939], [-6.197, -2.745, 12.945], [-6.184, -17.212, 12.949], [-2.992, -13.597, 14.336], [-2.986, -9.895, 14.224], [-2.982, -6.428, 14.254], [-2.973, -2.665, 14.21], [-3.003, -17.307, 14.18], [-1.189, -11.77, 14.089], [-1.145, -8.17, 14.038], [-1.156, -4.55, 14.15], [-1.15, -0.896, 14.011], [-1.16, -15.443, 14.171], [-7.879, -9.903, 16.175], [-5.288, -9.674, 15.182], [-8.132, -6.733, 16.332], [-5.431, -13.544, 15.158], [-10.06, -11.664, 16.036], [-6.337, -15.712, 16.714], [-3.537, -15.48, 15.982], [-7.905, -13.416, 16.394], [-5.32, -17.714, 15.22], [-8.293, -17.66, 16.31], [-6.349, -22.602, 16.643], [-5.297, -20.52, 15.221], [-8.118, -20.444, 16.26], [-5.341, -24.787, 15.21], [-9.979, -22.674, 15.936], [-8.369, -9.235, 18.728], [-5.928, -8.241, 17.51], [-3.519, -7.077, 18.444], [-6.98, -11.607, 18.372], [-4.472, -10.384, 18.448], [-8.395, -15.366, 18.591], [-5.66, -14.017, 18.678], [-3.117, -12.832, 18.587], [-6.948, -17.866, 18.667], [-4.374, -16.664, 18.519], [-8.223, -21.565, 18.707], [-5.656, -20.226, 18.205], [-3.098, -19.119, 18.477], [-7.008, -24.133, 18.748], [-4.346, -22.631, 18.608], [-6.36, -9.968, 20.812], [-3.764, -8.759, 20.812], [-7.658, -7.55, 20.812], [-5.062, -12.387, 20.812], [-8.956, -11.178, 20.812], [-6.36, -16.014, 20.812], [-3.764, -14.805, 20.812], [-7.658, -13.596, 20.812], [-5.062, -18.432, 20.812], [-8.956, -17.223, 20.812], [-6.36, -22.06, 20.812], [-3.764, -20.851, 20.812], [-7.658, -19.642, 20.812], [-5.062, -24.478, 20.812], [-8.956, -23.269, 20.812], [-8.307, -9.364, 22.862], [-5.711, -8.155, 22.862], [-3.115, -6.946, 22.862], [-7.009, -11.782, 22.862], [-4.413, -10.573, 22.862], [-8.307, -15.41, 22.862], [-5.711, -14.2, 22.862], [-3.115, -12.991, 22.862], [-7.009, -17.828, 22.862], [-4.413, -16.619, 22.862], [-8.307, -21.455, 22.862], [-5.711, -20.246, 22.862], [-3.115, -19.037, 22.862], [-7.009, -23.873, 22.862], [-4.413, -22.664, 22.862]]}, "structure_relaxed_by_DFT": {"cell_angstrom": [[-6.49, 0.0, 0.0], [0.0, -18.137, 0.0], [0.0, 0.0, 28.362]], "elements": ["Ti", "Ti", "Ti", "Ti", "Ti", "Si", "Si", "Si", "Si", "Si", "Si", "Si", "Si", "Si", "Si", "Ti", "Ti", "Ti", "Ti", "Ti", "Ti", "Ti", "Ti", "Ti", "Ti", "Si", "Si", "Si", "Si", "Si", "Si", "Si", "Si", "Si", "Si", "Ti", "Ti", "Ti", "Ti", "Ti", "Ti", "Ti", "Ti", "Ti", "Ti", "Si", "Si", "Si", "Si", "Si", "Si", "Si", "Si", "Si", "Si", "Ti", "Ti", "Ti", "Ti", "Ti", "Ti", "Ti", "Ti", "Ti", "Ti", "Si", "Si", "Si", "Si", "Si", "Si", "Si", "Si", "Si", "Si", "Ti", "Ti", "Ti", "Ti", "Ti", "Au", "Au", "Au", "Au", "Au", "Au", "Au", "Au", "Au", "Au", "Au", "Au", "Au", "Au", "Au", "Au", "Au", "Au", "Au", "Au", "Au", "Au", "Au", "Au", "Au", "Au", "Au", "Au", "Au", "Au", "Au", "Au", "Au", "Au", "Au", "Au", "Au", "Au", "Au", "Au", "Au", "Au", "Au", "Au", "Au", "Au", "Au", "Au", "Au", "Au", "Au", "Au", "Au", "Au", "Au", "Au", "Au", "Au", "Au", "Au"], "positions_angstrom": [[-5.133, -13.601, 5.613], [-5.133, -9.974, 5.613], [-5.133, -6.347, 5.613], [-5.133, -2.719, 5.613], [-5.133, -17.229, 5.613], [-3.449, -11.788, 5.5], [-3.449, -8.161, 5.5], [-3.449, -4.533, 5.5], [-3.449, -0.906, 5.5], [-3.449, -15.415, 5.5], [-0.272, -11.788, 6.439], [-0.272, -8.161, 6.439], [-0.272, -4.533, 6.439], [-0.272, -0.906, 6.439], [-0.272, -15.416, 6.439], [-2.139, -13.602, 6.701], [-2.139, -9.974, 6.701], [-2.139, -6.347, 6.701], [-2.139, -2.72, 6.701], [-2.139, -17.229, 6.701], [-4.405, -11.789, 7.97], [-4.405, -8.161, 7.97], [-4.405, -4.534, 7.97], [-4.405, -0.906, 7.97], [-4.405, -15.416, 7.97], [-6.224, -13.602, 8.013], [-6.224, -9.975, 8.013], [-6.224, -6.348, 8.013], [-6.224, -2.72, 8.013], [-6.224, -17.23, 8.013], [-2.959, -13.603, 9.078], [-2.959, -9.975, 9.078], [-2.959, -6.348, 9.078], [-2.959, -2.72, 9.078], [-2.959, -17.23, 9.078], [-1.141, -11.789, 9.159], [-1.141, -8.162, 9.159], [-1.141, -4.534, 9.159], [-1.141, -0.907, 9.159], [-1.141, -15.416, 9.159], [-5.348, -13.606, 10.463], [-5.341, -9.977, 10.456], [-5.342, -6.346, 10.461], [-5.342, -2.725, 10.454], [-5.338, -17.22, 10.451], [-3.526, -11.792, 10.552], [-3.514, -8.162, 10.526], [-3.523, -4.535, 10.549], [-3.513, -0.906, 10.52], [-3.521, -15.413, 10.544], [-0.301, -11.792, 11.56], [-0.286, -8.158, 11.567], [-0.302, -4.538, 11.561], [-0.276, -0.895, 11.565], [-0.305, -15.419, 11.563], [-2.145, -13.604, 11.757], [-2.116, -9.98, 11.703], [-2.125, -6.348, 11.719], [-2.112, -2.724, 11.698], [-2.111, -17.222, 11.69], [-4.355, -11.775, 12.985], [-4.346, -8.158, 12.908], [-4.341, -4.546, 12.984], [-4.36, -0.92, 12.88], [-4.342, -15.41, 12.961], [-6.246, -13.61, 12.943], [-6.216, -9.991, 12.964], [-6.226, -6.328, 12.98], [-6.219, -2.747, 12.97], [-6.197, -17.192, 12.996], [-2.987, -13.581, 14.304], [-2.978, -9.918, 14.211], [-2.986, -6.429, 14.242], [-2.985, -2.65, 14.193], [-3.003, -17.29, 14.156], [-1.18, -11.777, 14.108], [-1.153, -8.177, 14.077], [-1.193, -4.532, 14.146], [-1.148, -0.883, 14.031], [-1.185, -15.425, 14.168], [-7.849, -9.982, 16.159], [-5.257, -9.623, 15.202], [-8.109, -6.665, 16.303], [-5.438, -13.52, 15.18], [-10.112, -11.658, 16.059], [-6.353, -15.756, 16.636], [-3.555, -15.448, 16.0], [-7.896, -13.392, 16.416], [-5.25, -17.748, 15.237], [-8.352, -17.665, 16.304], [-6.328, -22.56, 16.568], [-5.274, -20.468, 15.221], [-8.132, -20.445, 16.233], [-5.315, -24.832, 15.229], [-10.02, -22.661, 15.912], [-8.392, -9.211, 18.646], [-5.972, -8.22, 17.494], [-3.547, -7.068, 18.304], [-6.997, -11.603, 18.377], [-4.501, -10.358, 18.397], [-8.401, -15.36, 18.518], [-5.668, -14.009, 18.559], [-3.141, -12.837, 18.538], [-6.948, -17.844, 18.601], [-4.391, -16.644, 18.476], [-8.234, -21.557, 18.636], [-5.651, -20.191, 18.161], [-3.101, -19.1, 18.405], [-6.971, -24.077, 18.673], [-4.35, -22.614, 18.553], [-6.352, -9.948, 20.676], [-3.756, -8.739, 20.676], [-7.65, -7.53, 20.676], [-5.054, -12.366, 20.676], [-8.948, -11.157, 20.676], [-6.352, -15.994, 20.676], [-3.756, -14.784, 20.676], [-7.65, -13.575, 20.676], [-5.054, -18.412, 20.676], [-8.948, -17.203, 20.676], [-6.352, -22.039, 20.676], [-3.756, -20.83, 20.676], [-7.65, -19.621, 20.676], [-5.054, -24.457, 20.676], [-8.948, -23.248, 20.676], [-8.299, -9.343, 22.726], [-5.703, -8.134, 22.726], [-3.107, -6.925, 22.726], [-7.001, -11.762, 22.726], [-4.405, -10.552, 22.726], [-8.299, -15.389, 22.726], [-5.703, -14.18, 22.726], [-3.107, -12.971, 22.726], [-7.001, -17.807, 22.726], [-4.405, -16.598, 22.726], [-8.299, -21.435, 22.726], [-5.703, -20.226, 22.726], [-3.107, -19.016, 22.726], [-7.001, -23.853, 22.726], [-4.405, -22.644, 22.726]]}, "work_of_adhesion_is_capped": "The calculated work to part is larger than the metal's own work of cohesion, so the work of adhesion is the latter. The work to part is the interface's, and a margin of under about 0.1 J/m² doesn't settle which would break first.", "notes_on_the_results": {"warnings": ["The first layer's atoms have moved sideways against one another by 0.9 Å in rms, so that layer has turned or rearranged under the rest of the film, and the results are for that structure. In PET-MAD this placing takes 2.23 J/m² to part, against a median of 2.20 for all 16.", "To fit the cell, the film's area is reduced by over 5%. The metal's surface energy is that strained film's. The comparison with measurements used unstrained ones, so it doesn't test this one.", "The work to part, the contact angle and any cap on the work of adhesion are the strained film's too. A thick film or a drop would shed the strain, and its values would need a less strained cell.", "In every placing that PET-MAD tried, some atom left its layer, so this interface is not abrupt."]}, "run_times": ["search of a film's placings with PET-MAD (140 atoms): 174 s on 16 vCPUs (AMD EPYC).", "r²SCAN+rVV10 relaxation of a slab, 6 runs (60 to 140 atoms): 74 to 3,548 s each on 16 vCPUs (AMD EPYC, Intel Xeon).", "r²SCAN+rVV10 relaxation of a metal's crystal and slab, 2 runs (8 atoms): 29 to 34 s each on 16 vCPUs (Intel Xeon)."]}